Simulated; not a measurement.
{"material": "amorphous Ge₃₄Sb₃₁Te₃₅", "nominal_atomic_percent": {"Ge": 34.0, "Sb": 31.0, "Te": 35.0}, "how_its_cells_were_made": "A learned potential (a NEP) cooled 6 melts of about 100 atoms (starting temperature 1200 K) at 0.7 K/ps, under 0.3 GPa, and another, PET-MAD, annealed them. VASP, in r²SCAN+rVV10 without spin, then relaxed each glass's atoms and volume at 0 K. The melts were cooled under a load, which was chosen to bring six trial glasses near their measured densities. So fast a quench leaves more disorder than a real glass has, and the composition may really crystallise or unmix.", "cell": "Number 5 of 6. One cell's values scatter about the glass's.", "atoms_in_the_cell": {"Ge": 33, "Sb": 30, "Te": 34}, "structure": {"method": "A learned potential's quench, last relaxed in r²SCAN+rVV10 by our DFT code.", "cubic_cell_side_angstrom": 14.519, "positions_angstrom": {"Ge": [[6.46, 0.23, 13.94], [7.69, 6.82, 6.41], [2.96, 2.44, 13.83], [11.55, 6.58, 2.49], [6.41, 9.23, 11.83], [3.58, 12.56, 1.42], [11.92, 5.86, 0.21], [13.18, 1.68, 9.33], [4.69, 1.21, 12.48], [6.0, 12.76, 10.49], [10.63, 2.92, 2.33], [3.01, 6.49, 1.86], [0.67, 5.62, 1.54], [9.93, 5.05, 3.5], [3.63, 13.23, 7.32], [6.16, 8.25, 9.6], [12.4, 12.75, 11.63], [3.09, 5.28, 11.06], [8.72, 14.41, 13.08], [5.07, 0.47, 10.14], [13.73, 14.44, 2.69], [9.95, 7.81, 8.95], [1.71, 12.11, 3.93], [11.47, 6.7, 7.37], [2.84, 0.34, 9.04], [13.48, 10.15, 2.6], [8.39, 12.76, 11.25], [6.11, 5.19, 13.55], [5.53, 7.64, 13.51], [0.85, 0.37, 10.84], [0.76, 2.5, 6.11], [6.51, 5.83, 9.58], [12.14, 3.43, 0.35]], "Sb": [[13.08, 10.17, 8.46], [3.9, 9.27, 6.15], [8.28, 11.35, 1.2], [3.67, 8.9, 9.02], [4.69, 0.16, 5.28], [11.76, 8.73, 10.64], [9.51, 9.44, 4.66], [2.07, 0.27, 0.94], [12.79, 5.89, 9.64], [2.55, 10.14, 0.46], [11.23, 0.57, 6.05], [2.61, 6.23, 8.46], [8.55, 4.14, 14.22], [8.43, 7.8, 0.68], [4.56, 11.12, 12.01], [11.77, 10.93, 13.51], [10.54, 13.63, 9.89], [10.69, 9.04, 2.05], [7.55, 5.68, 2.46], [7.94, 9.09, 7.83], [9.91, 6.45, 13.13], [9.1, 0.7, 2.65], [9.17, 2.29, 11.98], [5.77, 12.26, 14.44], [7.29, 14.2, 6.65], [5.47, 4.04, 11.24], [9.7, 4.97, 6.22], [1.79, 7.28, 5.72], [12.04, 2.66, 12.25], [10.33, 13.23, 0.39]], "Te": [[8.73, 10.33, 12.3], [5.76, 11.79, 8.07], [6.96, 7.96, 4.16], [8.56, 12.02, 4.04], [7.12, 1.47, 8.89], [12.54, 2.13, 4.04], [2.74, 13.85, 12.61], [3.28, 2.25, 7.27], [10.87, 2.48, 8.08], [1.45, 3.39, 11.86], [1.62, 0.54, 3.9], [4.69, 12.06, 3.76], [14.12, 6.97, 14.06], [1.67, 9.28, 3.0], [13.23, 12.24, 4.32], [8.42, 1.97, 5.12], [13.74, 6.07, 3.73], [0.43, 7.62, 9.75], [5.7, 5.29, 7.15], [4.38, 4.22, 0.8], [12.65, 8.59, 6.04], [13.07, 0.25, 13.25], [6.56, 1.48, 1.71], [0.12, 12.2, 10.46], [10.79, 11.82, 7.8], [1.91, 11.31, 6.57], [0.08, 3.06, 1.13], [14.1, 11.67, 0.45], [14.04, 0.21, 7.15], [9.06, 5.4, 9.76], [5.1, 9.01, 1.17], [3.06, 7.51, 12.56], [0.16, 3.81, 8.61], [3.23, 5.33, 4.3]]}}, "density": {"method": "The volume that VASP's r²SCAN+rVV10 gave after the learned potential's quench.", "known_error": "It was about 4% under the measured density in 32 chalcogenide glasses and films.", "g_per_cm3": 5.64}, "thermal_conductivity": {"method": "Calculated by the harmonic theory of Allen and Feldman, in r²SCAN+rVV10 without spin, by our plane-wave PAW DFT code. That relaxed the cell's atoms again at its volume, to 0.003 eV/Å, and found its force constants by perturbation theory, at 300 eV and Γ. They were interpolated to 4×4×4 wavevectors. The long-ranged forces of the Born charges are left out in this cell, where the filled and empty levels at that k-point, which may be a defect's, lie within 0.5 eV, and the levels there are smeared by 0.05 eV. A mode's diffusivity sums its couplings to the others by the heat flux, and we gave that sum's delta function a Gaussian's standard deviation of 0.33 meV, which is four spacings of the lower half of the modes. The modes have Bose–Einstein statistics, and the structure is frozen at every temperature. Anharmonicity, the long free paths of sound waves, any electrons' heat and a film's interfaces are left out.", "known_error": "It usually reads low, and it failed its check on changes. For about 35 chalcogenide glasses and films at room temperature, it gave a median of about 0.75 of the measured value, and 0.6 to 1.15 for eight in ten. Most bulk selenides read about 0.7, as did Ge₂Sb₂Te₅, the best-measured film, while one laboratory's films and two Te-rich glasses mostly read high. It followed the changes among bulk Ge–Ga–Se glasses, but among like tellurides it did worse than assuming none. Other temperatures are unchecked, and many such glasses soften or crystallise below 600 K.", "at_300_k_w_per_m_k": 0.153, "along_x_y_and_z_at_300_k_w_per_m_k": [0.155, 0.144, 0.162], "by_temperature_w_per_m_k": {"100 K": 0.144, "150 K": 0.15, "200 K": 0.152, "250 K": 0.153, "300 K": 0.153, "400 K": 0.154, "500 K": 0.154, "600 K": 0.155}}, "run_times": ["r²SCAN+rVV10 relaxation, perturbation theory and Allen–Feldman sums in our DFT code (97 atoms): 997 s on 16 vCPUs (AMD EPYC)."]}